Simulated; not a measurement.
{"formula": "Cs2AgHgF6", "space_group": "I4/mmm", "property": "magnetic ground state among collinear orders", "method": {"name": "r²SCAN", "program": "dft", "known_error": "On insulators without a U in our tests, it told rightly whether a magnet has a net moment or is an antiferromagnet in 124 of 135, missed measured ordered moments by 0.4 μB on average, and gave an order to 9 of 22 that really have none. Its competing phases and elements may have used any of our builds. Put on one zero, their energies agreed within 0.13 meV per atom in nine of ten, but about one magnetic run in fifty ended in another state."}, "notes": ["The moments are spins alone, and a site's is that within a sphere whose radius is about 0.4 of its atom's shortest bond.", "A label such as F2 counts that element's sites, in the structure's order.", "The values with spin–orbit coupling rest on a further run, with no atom moved and the spins started along c. All the others leave it out."], "caution": "Some of these results are doubtful; see the notes after them.", "values": {"magnetic_order": "antiferromagnetic", "kind_of_order_is_decided_in_this_method": true, "net_moment_μB_per_formula_unit": 0.0, "site_moments_μB": {"Ag": [0.52, -0.52], "F2": [0.09, -0.09]}, "with_spin_orbit": {"sizes_of_spin_moments_μB": {"Ag": 0.51}}, "without_it_on_the_same_k_points": {"sizes_of_spin_moments_μB": {"Ag": 0.52}}, "list_of_orders": [{"order": "the ground state's order (spins opposed in half of the Ag–Ag pairs at 6.39 Å and half at 6.47 Å)", "energy_meV_per_magnetic_atom": -3.9}, {"order": "parallel spins", "energy_meV_per_magnetic_atom": 0}, {"order": "spins opposed in half of the Ag–Ag pairs at 6.39 Å and 3/4 at 6.47 Å", "energy_meV_per_magnetic_atom": 0.2}, {"order": "spins opposed in all of the Ag–Ag pairs at 6.39 Å and half at 6.47 Å", "energy_meV_per_magnetic_atom": 1.5}]}, "structure": {"cell": {"a": 6.392, "c": 9.265}, "sites": [["Cs", "4d", 0, 0.5, 0.25], ["Ag", "2a", 0, 0, 0], ["Hg", "2b", 0, 0, 0.5], ["F", "4e", 0, 0, 0.273], ["F", "8h", 0.2331, 0.2331, 0]], "relaxed_in": "r²SCAN", "starting_structure": "a calculated one from the Alexandria database"}, "ground_state": {"method": "r²SCAN", "program": "dft", "energy_above_hull_meV_per_atom": 4}, "notes_on_the_results": {"notes": ["By their coarse meshes of k-points, the list's energies can be several meV off.", "Spins are opposed in half of the Ag–Ag pairs at 6.39 Å and in half at 6.47 Å. The spins form alternating (101) layers, 5.3 Å apart. With its spins parallel, the net moment is 1.00 μB per formula unit, which counts the spin outside the spheres too.", "This is the lowest state found from six collinear starts. The list's distances and energies, per Ag, are from rougher runs with fewer k-points, on the structure relaxed from parallel spins. With the full k-points, and relaxed only where that promised a gain, this state lies 3.9 meV per Ag below parallel spins. Relaxing this order promised next to no gain, so its structure is the one to which the parallel start relaxed. The list leaves out further states, from +4.5 up.", "Without a U, the gap in r²SCAN of a compound with moments on an open d shell can be several times too narrow."]}}